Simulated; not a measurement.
{"formula": "BaSrHfZrO6", "space_group": "P2_1", "property": "phonon spectrum", "method": {"name": "harmonic phonons by finite displacements in r²SCAN", "program": "The DFT code for the forces and phonopy 4.13 for the interpolation, with our own scripts for the force constants and sums", "known_error": "In our tests of r²SCAN on insulators without moments, the highest optical frequency at Γ, without any longitudinal shift, was typically 1.3% from the measured one (91 crystals) and the entropy at 298 K 1.2% (62), with nine in ten within about 6 and 4%, but one soft polar mode was 30% too low."}, "notes": ["The force constants are from frozen waves at 8 distinct wavevectors, on a superlattice that is at least 11 Å across.", "The LO–TO splitting is from Born charges and ε∞ found by perturbation theory with r²SCAN.", "The sums over the modes are given whether or not the crystal survives to each temperature, and leave out anharmonicity and thermal expansion.", "An instability between the calculated wavevectors could be missed, as could a weak one to a uniform strain.", "The Debye temperature is that of a Debye spectrum with the same mean frequency, and can lie far from the usual one, which rests on the sound waves.", "The dispersion's lines are in the reciprocal axes of the conventional cell, and run from Γ up to the wave that doubles the primitive cell. A point with * is interpolated, which is least sure for the lowest branches, and can make a real mode imaginary. At ζ = 0 the longitudinal modes have their shift for that direction.", "Wavevectors q are in the reciprocal axes of the conventional cell.", "The values leave out spin–orbit coupling.", "The remaining notes are on the crystal's structure and ground state.", "The gap in r²SCAN is typically 20 to 30% too narrow, by our tests."], "values": {"has_imaginary_modes": false, "highest_frequency_cm-1": 810, "optical_frequencies_at_gamma_cm-1": [36, 46, 58, 82, 86, 95, 102, 104, 106, 110, 111, 113, 114, 117, 120, 129, 133, 142, 182, 191, 193, 195, 198, 200, 211, 214, 217, 221, 242, 250, 266, 267, 274, 280, 281, 291, 295, 315, 332, 349, 384, 385, 398, 424, 434, 469, 497, 503, 506, 510, 522, 562, 570, 570, 735, 781, 810], "frequencies_at_zone_boundary_cm-1": {"q = (0, 0, 1/2)": [21, 47, 59, 67, 75, 76, 80, 99, 100, 100, 102, 104, 107, 116, 120, 122, 128, 129, 131, 150, 151, 158, 194, 195, 207, 209, 213, 214, 219, 225, 227, 240, 244, 245, 280, 281, 282, 283, 284, 291, 350, 363, 376, 389, 403, 408, 417, 420, 502, 502, 506, 513, 517, 562, 566, 566, 671, 756, 789, 803], "q = (1/2, 0, 0)": [65, 66, 77, 78, 84, 85, 87, 90, 92, 94, 107, 107, 118, 119, 121, 135, 141, 146, 156, 159, 166, 168, 181, 182, 193, 204, 219, 223, 224, 227, 244, 248, 252, 273, 280, 285, 288, 299, 305, 313, 339, 342, 342, 361, 414, 426, 433, 436, 484, 488, 527, 533, 541, 548, 554, 562, 738, 748, 776, 784], "q = (1/2, 0, 1/2)": [68, 74, 75, 76, 81, 84, 88, 92, 92, 94, 96, 97, 105, 135, 140, 145, 151, 155, 157, 158, 170, 176, 178, 183, 186, 189, 214, 224, 227, 231, 240, 246, 257, 260, 271, 273, 313, 314, 323, 328, 328, 336, 341, 350, 415, 420, 431, 432, 510, 513, 530, 533, 544, 544, 556, 561, 744, 754, 773, 780], "q = (0, 1/2, 1/2)": [75, 75, 81, 81, 86, 86, 90, 90, 97, 97, 102, 102, 128, 128, 144, 144, 154, 154, 167, 167, 172, 172, 201, 201, 205, 205, 215, 215, 227, 227, 240, 240, 256, 256, 262, 262, 319, 319, 328, 328, 339, 339, 351, 351, 404, 404, 417, 417, 510, 510, 538, 538, 546, 546, 557, 557, 748, 748, 776, 776], "q = (0, 1/2, 0)": [76, 76, 78, 78, 87, 87, 92, 92, 106, 106, 111, 111, 117, 117, 137, 137, 147, 147, 155, 155, 169, 169, 200, 200, 212, 212, 222, 222, 234, 234, 246, 246, 265, 265, 272, 272, 284, 284, 310, 310, 341, 341, 365, 365, 409, 409, 418, 418, 485, 485, 536, 536, 549, 549, 557, 557, 741, 741, 779, 779], "q = (1/2, 1/2, 0)": [78, 78, 82, 82, 88, 88, 92, 92, 92, 92, 106, 106, 108, 108, 114, 114, 121, 121, 156, 156, 190, 190, 193, 193, 214, 214, 226, 226, 234, 234, 271, 271, 272, 272, 276, 276, 296, 296, 306, 306, 337, 337, 340, 340, 427, 427, 434, 434, 483, 483, 490, 490, 504, 504, 575, 575, 735, 735, 781, 781], "q = (1/2, 1/2, 1/2)": [85, 85, 87, 87, 89, 89, 90, 90, 93, 93, 98, 98, 116, 116, 118, 118, 151, 151, 162, 162, 183, 183, 188, 188, 214, 214, 218, 218, 258, 258, 269, 269, 280, 280, 288, 288, 294, 294, 312, 312, 323, 323, 331, 331, 427, 427, 431, 431, 494, 494, 498, 498, 519, 519, 571, 571, 750, 750, 770, 770]}, "dispersion_cm-1": {"(ζ, 0, 0)": {"ζ = 0": [0, 0, 0, 36, 47, 58, 82, 86, 95, 102, 104, 106, 110, 111, 113, 114, 117, 121, 129, 141, 143, 181, 192, 193, 195, 198, 211, 214, 216, 221, 242, 249, 260, 267, 270, 274, 280, 291, 295, 314, 332, 349, 384, 385, 398, 410, 425, 434, 469, 497, 503, 506, 510, 562, 570, 570, 702, 735, 781, 810], "ζ = 1/4*": [38, 47, 57, 74, 85, 86, 87, 91, 94, 100, 104, 108, 109, 111, 119, 120, 123, 125, 131, 134, 159, 179, 182, 194, 203, 208, 214, 218, 226, 228, 230, 258, 263, 271, 272, 279, 283, 289, 305, 311, 320, 339, 375, 376, 404, 419, 431, 435, 475, 495, 507, 519, 529, 555, 563, 569, 714, 747, 771, 804], "ζ = 1/2": [65, 66, 77, 78, 84, 85, 87, 90, 92, 94, 107, 107, 118, 119, 121, 135, 141, 146, 156, 159, 166, 168, 181, 182, 193, 204, 219, 223, 224, 227, 244, 248, 252, 273, 280, 285, 288, 299, 305, 313, 339, 342, 342, 361, 414, 426, 433, 436, 484, 488, 527, 533, 541, 548, 554, 562, 738, 748, 776, 784]}, "(0, ζ, 0)": {"ζ = 0": [0, 0, 0, 42, 46, 58, 82, 86, 98, 104, 105, 106, 110, 113, 114, 117, 121, 128, 131, 133, 142, 181, 191, 195, 198, 200, 210, 213, 217, 219, 241, 250, 265, 266, 269, 280, 281, 291, 295, 315, 332, 349, 384, 384, 385, 398, 424, 434, 469, 497, 503, 506, 522, 562, 569, 570, 698, 735, 781, 810], "ζ = 1/4*": [45, 47, 68, 76, 85, 86, 93, 95, 98, 104, 105, 110, 111, 112, 117, 124, 126, 129, 137, 144, 156, 184, 193, 193, 203, 213, 214, 227, 230, 237, 240, 253, 257, 265, 273, 276, 277, 288, 292, 320, 335, 337, 375, 387, 392, 398, 423, 429, 474, 494, 515, 524, 529, 556, 564, 569, 711, 747, 771, 804], "ζ = 1/2": [76, 76, 78, 78, 87, 87, 92, 92, 106, 106, 111, 111, 117, 117, 137, 137, 147, 147, 155, 155, 169, 169, 200, 200, 212, 212, 222, 222, 234, 234, 246, 246, 265, 265, 272, 272, 284, 284, 310, 310, 341, 341, 365, 365, 409, 409, 418, 418, 485, 485, 536, 536, 549, 549, 557, 557, 741, 741, 779, 779]}, "(0, 0, ζ)": {"ζ = 0": [0, 0, 0, 36, 46, 58, 82, 86, 95, 102, 104, 106, 110, 111, 113, 114, 121, 129, 132, 134, 146, 181, 192, 193, 198, 200, 211, 214, 217, 221, 242, 248, 264, 267, 269, 274, 281, 291, 295, 315, 332, 349, 384, 385, 395, 398, 424, 434, 469, 497, 506, 510, 522, 562, 570, 570, 666, 757, 781, 810], "ζ = 1/4*": [24, 35, 38, 62, 64, 64, 81, 91, 95, 97, 101, 106, 109, 111, 114, 121, 127, 133, 136, 140, 143, 179, 186, 194, 201, 204, 211, 213, 215, 226, 234, 244, 257, 259, 269, 277, 279, 288, 291, 305, 341, 356, 381, 391, 394, 403, 419, 431, 484, 499, 508, 509, 520, 563, 567, 569, 668, 757, 784, 808], "ζ = 1/2": [21, 47, 59, 67, 75, 76, 80, 99, 100, 100, 102, 104, 107, 116, 120, 122, 128, 129, 131, 150, 151, 158, 194, 195, 207, 209, 213, 214, 219, 225, 227, 240, 244, 245, 280, 281, 282, 283, 284, 291, 350, 363, 376, 389, 403, 408, 417, 420, 502, 502, 506, 513, 517, 562, 566, 566, 671, 756, 789, 803]}}, "density_of_states": {"bin_width_cm-1": 50, "percent_of_modes": [1, 16, 14, 10, 11, 12, 7, 3, 6, 2, 7, 4, 0, 0, 2, 4, 0]}, "mean_frequency_cm-1": 288, "mean_frequency_by_element_cm-1": {"Ba": 108, "Sr": 110, "Hf": 165, "Zr": 236, "O": 376}, "debye_temperature_of_the_mean_frequency_K": 552, "widest_gap_cm-1": 90, "branch_groups": [{"branches": 48, "range_cm-1": [0, 436], "kinetic_energy_percent": {"O": 50, "Ba": 12, "Sr": 12, "Hf": 12, "Zr": 12}}, {"branches": 8, "range_cm-1": [469, 576], "kinetic_energy_percent": {"O": 99}}, {"branches": 4, "range_cm-1": [666, 810], "kinetic_energy_percent": {"O": 97}}], "zero_point_energy_meV_per_atom": 53.5, "vibrational_free_energy_meV_per_atom": {"50 K": 53, "100 K": 51, "200 K": 38, "298 K": 16, "600 K": -89, "1000 K": -285}, "vibrational_entropy_J_per_K_mol_atoms": {"50 K": 2.2, "100 K": 7.4, "200 K": 17.3, "298 K": 25.0, "600 K": 40.6, "1000 K": 52.9}, "isochoric_heat_capacity_J_per_K_mol_atoms": {"50 K": 4.7, "100 K": 10.8, "200 K": 17.6, "298 K": 20.7, "600 K": 23.6, "1000 K": 24.4}, "isochoric_specific_heat_at_298_K_J_per_g_K": 0.35, "mean_on_site_force_constant_N_per_m": {"Ba": 114, "Sr": 81, "Hf": 367, "Zr": 356, "O": 167}, "rms_displacement_along_one_axis_at_298_K_Å": {"Ba": 0.079, "Sr": 0.101, "Hf": 0.055, "Zr": 0.057, "O": 0.099}, "rms_displacement_along_one_axis_at_0_K_Å": {"Ba": 0.036, "Sr": 0.045, "Hf": 0.027, "Zr": 0.031, "O": 0.062}, "rms_displacement_by_axis_at_298_K_Å": {"Ba": {"a": 0.077, "b": 0.081, "c": 0.08}, "Sr": {"a": 0.09, "b": 0.114, "c": 0.097}, "Hf": {"a": 0.055, "b": 0.055, "c": 0.056}, "Zr": {"a": 0.056, "b": 0.057, "c": 0.057}, "O": {"a": 0.095, "b": 0.107, "c": 0.096}}}, "structure": {"cell": {"a": 5.881, "b": 5.869, "c": 8.274, "beta": 90.02}, "sites": [["Ba", "2a", 0.2453, 0, 0.0001], ["Sr", "2a", 0.2508, 0.9831, 0.4999], ["Hf", "2a", 0.2495, 0.4947, 0.2545], ["Zr", "2a", 0.2494, 0.4946, 0.7454], ["O", "2a", 0.0105, 0.7582, 0.7702], ["O", "2a", 0.0123, 0.7567, 0.2298], ["O", "2a", 0.186, 0.504, 0.4993], ["O", "2a", 0.293, 0.4949, 0.0012], ["O", "2a", 0.4876, 0.2353, 0.286], ["O", "2a", 0.4898, 0.2335, 0.714]], "relaxed_in": "r²SCAN", "starting_structure": "a calculated one from the Materials Project"}, "ground_state": {"method": "r²SCAN", "program": "dft", "energy_above_hull_meV_per_atom": 12, "magnetic_order": "none"}, "notes_on_the_results": {"notes": ["The optical frequencies at Γ are without the shift of the longitudinal modes, which takes none above the highest.", "The zone's boundary is listed only where a wave doubles the cell. The softest mode there has 47% of its kinetic energy on O and 45% on Sr. O moves furthest.", "The remaining notes are on the crystal's structure and ground state.", "An estimate puts this formula's other structure higher. It rests on a stored DFT result in the DFT code's r²SCAN+rVV10, shifted by a fit to the scale of the DFT code's r²SCAN. Only the shift depends on a structure that a learned potential relaxed."]}, "run_times": {"this_property": ["r²SCAN single point, 61 runs (20 atoms, 32 k-points): 14 to 18 s each on 4 vCPUs (AMD EPYC), summing to 16 min.", "r²SCAN single point, 210 runs (40 atoms, 16 k-points): 9 to 34 s each on 16 vCPUs, summing to 54 min.", "r²SCAN DFPT permittivity and Born charges with their ground state (20 atoms, 36 k-points, further k-points of its own for the field's response): 27 s on 16 vCPUs (AMD EPYC).", "phonopy, phonon spectrum and thermal properties from given force constants (20 atoms): 5 s on 4 vCPUs (AMD EPYC).", "phonopy, phonon density of states from given force constants (20 atoms): 2 s on 4 vCPUs (AMD EPYC).", "phonopy, phonon dispersion from given force constants (20 atoms): 2 s on 4 vCPUs (AMD EPYC).", "Together these used 16 vCPU-hours."]}}